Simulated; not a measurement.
{"formula": "CaYCu4Si4", "space_group": "P4/mmm", "property": "optical response and colour of a metal", "method": {"name": "r²SCAN", "program": "dft", "known_error": "In our tests on 21 metals, its reflectance near 633 nm missed the measured one by 4 percentage points in the median, but by 19 to 28 in copper, TiN and AuAl₂, and in an earlier test by 38 in VN."}, "notes": ["The spectrum is that of independent particles, without local fields or spin–orbit coupling. The free electrons' damping isn't calculated, but taken as 0.1 eV. The transitions between bands are smeared by 0.1 eV, and their lifetimes, which would smooth peaks and dips, are left out.", "A reflectance is a flat surface's at normal incidence, and the colour is that of its mirror reflection in daylight. They and ε are means over polarisations. The film is free-standing and has that mean ε, and the sunlight is AM1.5G. The sphere is far smaller than the wavelength, and a value for a range is a mean over photon energy. The dip is the lowest clear local minimum from 390 to 750 nm, and its place is only rough.", "r²SCAN puts the filled d bands of Cu too high, so any transitions from them begin too low, in a true metal by some tenths of an eV.", "The lowest plasmon is taken as the first energy at which ε₁ rises through zero with an ε₂ under 2, or under 5 if that zero is sharp. The strongest peak of energy loss can lie far higher. Over 8 eV ε₁ often grazes zero, so the plasmon can be many eV wide, and another zero could have counted. Its energy hasn't been tested against measurement."], "structure": {"cell": {"a": 3.989, "c": 9.918}, "sites": [["Ca", "1a", 0, 0, 0], ["Y", "1d", 0.5, 0.5, 0.5], ["Cu", "4i", 0, 0.5, 0.251], ["Si", "2g", 0, 0, 0.3819], ["Si", "2h", 0.5, 0.5, 0.1196]], "relaxed_in": "r²SCAN", "starting_structure": "a calculated one, made by putting other elements into a structure from the Materials Project or the Crystallography Open Database and relaxing it with the learned potential PET-OMat"}, "values": {"unscreened_plasma_energy_of_free_electrons_eV": 5.0, "least_unscreened_plasma_energy_over_polarisations_eV": 4.76, "polarisation_of_plasmon_and_onset": "none, as they are those of the mean ε", "lowest_plasmon_eV": 16.39, "interband_onset_eV": null, "reflectance_percent": {"450 nm": 42, "550 nm": 46, "633 nm": 46, "650 nm": 47}, "permittivity_at_633_nm": {"ε1": 1.2, "ε2": 14}, "dip_in_reflectance": {"wavelength_nm": 400, "reflectance_percent": 42}, "interband_ε2": {"0.5 eV": 28, "0.75 eV": 26, "1 eV": 25, "1.25 eV": 16, "1.5 eV": 13, "2 eV": 13, "3 eV": 12, "5 eV": 8.1}, "colour_CIELAB": {"L*": 73, "a*": -1, "b*": 3, "C*": 3}, "sunlight_absorbed_by_an_opaque_piece_percent": 45, "daylight_through_a_10_nm_film_percent": 31, "width_of_hyperbolic_range_eV": 0.0, "absorption_of_a_small_sphere_in_water_um2_per_um3": {"400 to 700 nm": 17, "700 to 1350 nm": 8.2}, "mean_interband_ε2_from_800_to_2500_nm": 21}, "ground_state": {"method": "r²SCAN", "program": "dft", "energy_above_hull_meV_per_atom": 0, "magnetic_order": "none"}, "notes_on_the_results": {"notes": ["The free electrons' plasma energy is 5.00 eV (5.1 across c and 4.8 along c). The mean ε₁ first rises through zero at 1.59 eV, but with an ε₂ of 14 that is too damped to count as a plasmon. The lowest zero that is sharp, or has little loss, is the plasmon at 16.39 eV.", "The mean ε₂ of the transitions between bands is already over 1 at 0.3 eV, the lowest energy that is looked at, so no onset is given. A clear window, in which it stays under 1 just above the plasmon, is looked for only where the plasmon lies under 5 eV.", "At 633 nm, depending on the polarisation, it reflects 44% across c and 49% along c, a contrast of 5 points.", "The absorption of a small sphere of it in water has no strong, clear peak between 0.5 and 5 eV, but rises to 65 μm² per μm³ by 5 eV. The sphere's plasmon needs ε₁ near −3.5 and a small ε₂.", "From 2.28 eV to 2.65 eV, ε₁ is negative for one polarisation and positive for another, and that is the widest of several such stretches. But to count as hyperbolic it has to be larger in size than ε₂ in both, and no such range is 0.05 eV wide. Within that stretch it comes nearest at 2.44 eV, where ε is 2.6 + 12i across c and −0.84 + 14i along c."]}, "run_times": {"this_property": ["r²SCAN single point with independent-particle optics (10 atoms, 384 k-points, 58 empty bands, k·p interpolation between the k-points): 18 min on 4 vCPUs (AMD EPYC)."]}}